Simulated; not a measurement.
{"formula": "C7H6CuIN4", "space_group": "P-1", "property": "relaxed structure and formation energy", "method": {"name": "r²SCAN+rVV10", "program": "dft", "known_error": "On molecular and organic crystals with hydrogen in our tests, none with a Hubbard U, it put 14 formation energies 0.1 eV per atom below their measured enthalpies, and made volumes 5% too small, on average. Its competing phases and elements may have used any of our builds. Put on one zero, their energies agreed within 0.13 meV per atom in nine of ten, but about one magnetic run in fifty ended in another state."}, "notes": ["The values with spin–orbit coupling rest on a further run, with no atom moved. All the others leave it out.", "The hull is built from a list of measured and predicted phases of these elements, in the same method. Most of those were relaxed by a learned potential and then loosely by DFT, which in a few left the potential's cell as it was.", "In our tests the cohesive energies of 22 transition metals missed by 0.4 eV per atom on average, and a compound carries its elements' errors in proportion.", "The formation energy leaves out zero-point energy, which matters with so much hydrogen.", "An organic compound can lie far above the hull and still keep, since its bonds change only over high barriers.", "The groups are judged by their atoms' distances, and leave out bonds to metals.", "A label such as C1 counts that element's sites, in the structure's order.", "The formation energy is relative to fcc Cu, graphite, N₂ molecules, H₂ molecules and solid I₂.", "Our list of phases has no other structure of this formula, so none was compared.", "r²SCAN binds monovalent Cu in halides too weakly against divalent Cu and the metal, by 0.3 to 0.5 eV for each Cu atom in our tests against measurement. So it makes the real CuCl, CuBr and CuI unstable, and halides with less Cu too stable.", "r²SCAN+rVV10 puts Cu's and Ag's filled d levels too high, so such a compound's gap is typically 0.6 to 1.1 eV too narrow, and can close."], "structure": {"cell": {"a": 7.737, "b": 8.047, "c": 8.668, "alpha": 104.62, "beta": 98.26, "gamma": 118.34}, "sites": [["Cu", "2i", 0.1412, 0.1001, 0.4326], ["C", "2i", 0.0039, 0.6531, 0.8909], ["C", "2i", 0.1032, 0.1735, 0.9139], ["C", "2i", 0.1483, 0.3159, 0.068], ["C", "2i", 0.199, 0.7692, 1.0082], ["C", "2i", 0.2338, 0.9081, 0.1593], ["C", "2i", 0.3559, 0.5071, 0.7046], ["C", "2i", 0.4393, 0.5948, 0.3208], ["N", "2i", 0.0852, 0.9366, 0.1987], ["N", "2i", 0.3489, 0.4252, 0.1825], ["N", "2i", 0.3725, 0.358, 0.6052], ["N", "2i", 0.48, 0.3592, 0.165], ["H", "2i", 0.0284, 0.4556, 0.2295], ["H", "2i", 0.2193, 0.1458, 0.8803], ["H", "2i", 0.2199, 0.5147, 0.6769], ["H", "2i", 0.3255, 0.7551, 0.9824], ["H", "2i", 0.3846, 1.0004, 0.2529], ["H", "2i", 0.3688, 0.6789, 0.3625], ["I", "2i", 0.1774, 0.846, 0.5715]], "relaxed_in": "r²SCAN+rVV10", "before_relaxation": {"source": "a measured one from the Crystallography Open Database", "space_group": "P-1", "cell": {"a": 7.84, "b": 8.134, "c": 9.097, "alpha": 107.5, "beta": 101.34, "gamma": 113.87}, "sites": [["Cu", "2i", 0.1371, 0.091, 0.4295], ["C", "2i", 0.0039, 0.6515, 0.8787], ["C", "2i", 0.1009, 0.1832, 0.9231], ["C", "2i", 0.1445, 0.3189, 0.0785], ["C", "2i", 0.1957, 0.7628, 0.999], ["C", "2i", 0.2302, 0.8965, 0.1516], ["C", "2i", 0.3622, 0.5058, 0.6925], ["C", "2i", 0.4382, 0.5971, 0.331], ["N", "2i", 0.0856, 0.9243, 0.1933], ["N", "2i", 0.3439, 0.4265, 0.1962], ["N", "2i", 0.3765, 0.3548, 0.5965], ["N", "2i", 0.474, 0.3558, 0.1777], ["H", "2i", 0.0233, 0.4388, 0.2261], ["H", "2i", 0.2031, 0.1652, 0.8976], ["H", "2i", 0.2451, 0.513, 0.6694], ["H", "2i", 0.3001, 0.7468, 0.9764], ["H", "2i", 0.3599, 0.9713, 0.2298], ["H", "2i", 0.3799, 0.6724, 0.3688], ["I", "2i", 0.1779, 0.8524, 0.5748]]}}, "values": {"formation_energy_eV_per_atom": 0.016, "energy_above_hull_meV_per_atom": 237, "cohesive_energy_eV_per_atom": 4.87, "band_gap_eV": 1.44, "gap_is_direct": false, "least_direct_gap_eV": 1.47, "density_g_per_cm3": 2.56, "volume_Å3_per_atom": 11.5, "magnetic_order": "none", "formation_energy_with_spin_orbit_eV_per_atom": 0.017, "band_gap_with_spin_orbit_eV": 1.41, "least_direct_gap_with_spin_orbit_eV": 1.44, "covalent_groups_of_non_metals_per_formula_unit": {"C7H6N4": 1}, "dimensions_of_bonding": 1, "is_polar": false, "nearest_neighbours_Å": {"C–H": 1.08, "C–N": 1.31, "C–C": 1.38, "Cu–N": 1.97, "Cu–I": 2.7}, "neighbours": {"Cu": "2 N at 1.97 Å (137° apart), 1 Cu at 2.66 Å and 2 I at 2.70 and 2.72 Å [CuN₂I₂, with angles of 97 to 137°]", "C1 and C4": "1 H at 1.08 Å and 2 C at 1.38 to 1.39 Å (C–C–C 118 to 119°)", "C2 and C5": "1 H at 1.08 Å, 1 N at 1.34 to 1.35 Å and 1 C at 1.38 to 1.39 Å (N–C–C 122 to 123°)", "C3": "2 C at 1.39 Å and 1 N at 1.41 Å", "C6 and C7": "1 H at 1.08 Å and 2 N at 1.31 to 1.36 Å (N–C–N 109 to 114°)", "N1 and N3": "2 C at 1.33 to 1.36 Å (104 to 118° apart) and 1 Cu at 1.97 Å", "N2": "2 C at 1.35 and 1.41 Å and 1 N at 1.36 Å", "N4": "1 C at 1.31 Å and 1 N at 1.36 Å (C–N–N 103°)", "H1, H2, H3, H4, H5 and H6": "1 C at 1.08 Å", "I": "2 Cu at 2.70 and 2.72 Å (59° apart)"}, "shortest_distances_of_other_pairs_Å": {"Cu–C": 2.86}, "lowest_mixture_of_other_formulas": [{"formula": "NH4I", "space_group": "P4/nmm", "share_of_atoms": 0.316, "formation_energy_eV_per_atom": -0.499, "structure_is_from": "the Materials Project"}, {"formula": "C", "share_of_atoms": 0.316}, {"formula": "C3H6N6", "space_group": "P2_1/c", "share_of_atoms": 0.263, "formation_energy_eV_per_atom": -0.23}, {"formula": "N2", "space_group": "P4_2/mnm", "share_of_atoms": 0.053, "formation_energy_eV_per_atom": -0.047, "structure_is_from": "the Materials Project"}, {"formula": "Cu", "share_of_atoms": 0.053}], "energy_above_that_mixture_meV_per_atom": 237}, "measured": ["Measured at an unlisted temperature: a = 7.840 Å, b = 8.134 Å, c = 9.097 Å, α = 107.50°, β = 101.34° and γ = 113.87° (Mishra et al., New Journal of Chemistry, 2023; COD 7062775). The relaxed volume is 7.2% smaller. In the measured cell, the relaxed fractional coordinates put every atom but H within 0.14 Å of its measured place, and every H within 0.28 Å. A measured place of H is often rough, above all where it was found with X-rays, which hardly see H and put it too near the atom that it is bonded to.", "Measured: volume 12.39 Å³/atom (293 K, diffraction)."], "notes_on_the_results": {"notes": ["DFT reaches this structure both by itself and after a learned potential has taken the relaxation's first steps. No distortion of lower symmetry was looked for, except any that an order of spins or orbitals brings, so the crystal may be unstable against one.", "Its volume ends 7% smaller than in the measured structure from which it began. The calculation leaves out thermal and zero-point expansion.", "Through its 2 N and 2 I, Cu shares an edge with 1 Cu. That count leaves out C.", "The strongest bonds, judged by their lengths, form chains, and the shortest contact between those is H–H at 2.28 Å. Between atoms other than H it is C–N at 3.18 Å.", "No moments survive from a start with parallel spins.", "The band gap is indirect, from the zone-boundary point k = (0, 0, 0.5) to Γ. The least direct gap lies at Γ. Here k is in the reciprocal axes of the conventional cell."]}, "run_times": {"relaxation_and_ground_state": ["The learned potential PET-MAD, first guess at the structure, which DFT may not use (38 atoms): 28 s on 4 vCPUs (AMD EPYC).", "r²SCAN+rVV10 single point, 3 runs (38 atoms): from 8 s (18 k-points) to 14 s (3×3×3 k-mesh, spin-polarised) on 16 vCPUs (AMD EPYC), summing to 35 s.", "r²SCAN+rVV10 relaxation, 6 runs (38 atoms): from 9 s (3×3×3 k-mesh, 2 steps) to 39 s (3×3×3 k-mesh, 14 steps) on 16 vCPUs (AMD EPYC), summing to 2.4 min.", "r²SCAN+rVV10 single point with band energies, 2 runs (38 atoms, 3×3×3 k-mesh): 13 s (bands at 30 k-points) and 22 s (bands at 124 k-points) on 16 vCPUs (AMD EPYC).", "r²SCAN+rVV10+SOC single point with band energies (38 atoms, 18 k-points, bands at 13 k-points): 21 s on 16 vCPUs (AMD EPYC).", "Together these used 64 vCPU-minutes."]}}